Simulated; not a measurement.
{"formula": "CeZnAsO", "space_group": "P4/nmm", "property": "electric field gradients and quadrupole couplings", "method": {"name": "r²SCAN", "program": "dft", "known_error": "In our tests on 74 crystals, none a known magnet or with a U, 83 quadrupole couplings lay typically 10% from the measured ones, but small ones can be far off, and in four salts with nearly degenerate d orbitals Fe's Mössbauer splittings were mostly 1.6 to 3 times too large."}, "notes": ["The gradients are for atoms at rest. Vzz is the tensor's principal value of largest size. A coupling is the size of eQVzz/h, for the isotope's tabulated quadrupole moment Q (Stone, IAEA, INDC(NDS)-0833, 2021).", "Spin–orbit coupling is left out, which can move the gradients at and beside Ce. In our tests it moved some heavy elements' by next to nothing, and Bi's in Bi₂Se₃ by over half.", "The gradients are those of the magnetic state, whose order, uneven filling of the orbitals or slight distortion can give a site a gradient or an asymmetry that the structure's symmetry forbids. Where it makes a site's atoms differ, the largest is given. An NQR line leaves out the hyperfine field of that order, which would split it.", "The remaining notes are on the crystal's structure and ground state.", "r²SCAN leaves the 4f electron of trivalent Ce at the Fermi level, which can make an insulator a metal. A partly filled 4f shell has several states in r²SCAN, and a calculation can end in one that is up to 0.1 eV per atom above the lowest.", "r²SCAN can give a metal moments that are too large, or that the real one lacks, and can choose the wrong order."], "caution": "Some of these results are doubtful; see the notes after them.", "values": {"sites": {"Ce": {"Vzz_1e21_V_per_m2": null}, "Zn": {"Vzz_1e21_V_per_m2": -0.81, "asymmetry": 0.19, "isotope": "67Zn", "quadrupole_coupling_size_MHz": 2.4, "highest_NQR_line_MHz": 0.715}, "As": {"Vzz_1e21_V_per_m2": 0.24, "asymmetry": 0.68, "Vzz_axis": "towards a neighbouring Zn", "isotope": "75As", "quadrupole_coupling_size_MHz": 1.79, "highest_NQR_line_MHz": 0.963}, "O": {"Vzz_1e21_V_per_m2": 0.43, "asymmetry": 0.86, "isotope": "17O", "quadrupole_coupling_size_MHz": 0.266, "highest_NQR_line_MHz": 0.072}}}, "structure": {"origin_choice": 2, "cell": {"a": 4.052, "c": 9.028}, "sites": [["Ce", "2c", 0.25, 0.25, 0.3668], ["Zn", "2a", 0.75, 0.25, 0], ["As", "2c", 0.25, 0.25, 0.8281], ["O", "2b", 0.75, 0.25, 0.5]], "relaxed_in": "r²SCAN", "starting_structure": "a calculated one from the Open Quantum Materials Database"}, "ground_state": {"method": "r²SCAN", "program": "dft", "energy_above_hull_meV_per_atom": 0, "magnetic_order": "ferromagnetic", "kind_of_order_is_decided_in_this_method": false}, "notes_on_the_results": {"notes": ["In 10²¹ V/m², Vzz comes out as +7.36 (asymmetry 0.34) at Ce. That isn't given as a value, since the f shell may be partly filled, and this calculation can't be relied on for which of its orbitals are filled.", "By Löwdin's projections, As's p orbital along the axis of Vzz holds 1.49 electrons, and the two across it 1.49 each on average. These counts move charge from anions to cations, so they compare only between sites with like neighbours, and to about 0.03 electron. In our tests an imbalance of under 0.2 electron followed the gradient poorly.", "At Zn and O, a coarser mesh of k-points may change the gradient by up to a quarter, or by 0.04 × 10²¹ V/m² where it is small.", "Where the asymmetry is near 1, Vzz's sign and axis say little.", "The remaining notes are on the crystal's structure and ground state.", "The magnetic order is undecided, since the lowest states are too close to rank with confidence.", "A distortion to a lower symmetry shifts atoms by up to 0.02 Å, which is averaged out in the structure that is given.", "The ground state's bands, in r²SCAN, touch or overlap only slightly, and that functional can close a real gap."]}, "run_times": {"this_property": ["r²SCAN single point with electric field gradients, 2 runs (16 atoms, spin-polarised): 4.8 min (660 k-points) and 10 min (300 k-points) on 16 vCPUs.", "r²SCAN single point (16 atoms, 300 k-points, spin-polarised): 2.9 min on 16 vCPUs (AMD EPYC).", "Together these used 4.8 vCPU-hours."]}}